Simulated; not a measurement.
{"formula": "NaLaP4O12", "space_group": "P2_1/c", "property": "refractive index and optical absorption", "method": {"name": "r²SCAN by independent particles, moved to HSE06's gap, without excitons, local fields, phonons or spin–orbit coupling", "program": "dft", "known_error": "In our tests on 54 crystals with direct gaps over 1.2 eV, it missed the refractive index measured below the gap by 3% on average, while Abbe numbers were about a quarter too high, and absorption near the edge was often only half the measured."}, "notes": ["r²SCAN misplaces the f levels of La, so the transitions from or to them are unreliable.", "The onsets share the error of HSE06's gap. In our tests on 19 crystals other than halides to which it gave over 6 eV, HSE06 missed the measured gap, mostly an edge of absorption, by 0.65 eV on average, and was usually too narrow.", "Coordinates of k are in the reciprocal axes of the conventional cell.", "The remaining notes are on the crystal's structure and ground state.", "The gap in r²SCAN is typically 20 to 30% too narrow, by our tests."], "caution": "Some of these results are doubtful; see the notes after them.", "values": {"refractive_index_at_long_wavelengths": 1.58, "electronic_permittivity": 2.5, "refractive_index_at_589_nm": 1.59, "refractive_index_at_589_nm_by_polarisation": {"along b": 1.58, "along a": 1.59, "perpendicular to the ab plane": 1.61}, "birefringence_at_long_wavelengths": 0.032, "birefringence_at_589_nm": 0.034, "abbe_number": 81, "onset_of_direct_absorption_at_1_per_μm_eV": 7.75, "onset_above_band_gap_eV": 0.03, "onset_of_direct_absorption_at_10_per_μm_eV": 7.89, "direct_absorption_at_589_nm_per_μm": 0, "efficiency_of_an_ideal_solar_cell_0.5_μm_thick_by_direct_absorption_percent": 0.0}, "structure": {"cell": {"a": 7.26, "b": 13.192, "c": 12.39, "beta": 125.45}, "sites": [["Na", "4e", 0.0664, 0.22, 0.0666], ["La", "4e", 0.4613, 0.2164, 0.9758], ["P", "4e", 0.005, 0.5988, 0.258], ["P", "4e", 0.1205, 0.6146, 0.735], ["P", "4e", 0.3355, 0.628, 0.1931], ["P", "4e", 0.4207, 0.0884, 0.6945], ["O", "4e", 0.0782, 0.5146, 0.7887], ["O", "4e", 0.082, 0.1437, 0.8985], ["O", "4e", 0.0953, 0.6216, 0.1703], ["O", "4e", 0.187, 0.6047, 0.4032], ["O", "4e", 0.1981, 0.164, 0.2914], ["O", "4e", 0.2133, 0.6901, 0.8436], ["O", "4e", 0.3095, 0.5795, 0.7149], ["O", "4e", 0.3107, 0.7102, 0.1029], ["O", "4e", 0.3372, 0.1599, 0.582], ["O", "4e", 0.3451, 0.523, 0.1316], ["O", "4e", 0.3514, 0.1075, 0.7848], ["O", "4e", 0.4792, 0.1333, 0.1629]], "relaxed_in": "r²SCAN", "starting_structure": "a calculated one from the Materials Project"}, "ground_state": {"method": "r²SCAN", "program": "dft", "energy_above_hull_meV_per_atom": 0, "magnetic_order": "none"}, "notes_on_the_results": {"notes": ["Every transition is moved up by 1.63 eV, which makes the least direct gap 7.73 eV, as in HSE06. That is also its band gap, to within 0.02 eV.", "The transition across r²SCAN's least direct gap, at a point near k = (0.33, 0, −0.33), is weak: its Kane energy 2|p|²/m is 0.08 eV, as a mean over polarisations. Several states lie at each end, and the Kane energy is summed over those at one end. The first transition at that point whose mean Kane energy is 1 eV or more lies 2.22 eV higher.", "The polarisations' onsets lie close together: their spread, from where one reaches 1 per μm to where all do, is 0.04 eV.", "Up to 15 eV, the mean ε₂, smoothed by 0.1 eV, has peaks of 0.83 at 9.3 eV and 3.3 at 11.9 eV.", "Spin–orbit coupling, which is left out, narrows the band gap by 0.09 eV, and may move the onsets by as much."]}, "run_times": {"this_property": ["HSE06 single point with band energies (72 atoms, 6 k-points, bands at 8 k-points): 44 s on 32 vCPUs (AMD EPYC).", "r²SCAN single point with independent-particle optics (72 atoms, 24 k-points, 495 bands, k·p interpolation between the k-points): 1.8 min on 16 vCPUs (AMD EPYC).", "r²SCAN single point with independent-particle optics (72 atoms, 24 k-points, 1 k-point for the optics, 192 empty bands): 60 s on 16 vCPUs (AMD EPYC).", "Together these used 68 vCPU-minutes."]}}